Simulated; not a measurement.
{"formula": "Cs3Bi2I6Cl3", "space_group": "P-3m1", "property": "formation and cohesive energy", "units": {"formation energy": "eV per atom", "cohesive energy": "eV per atom"}, "notes": ["These energies are for 0 K, without zero-point motion, and without spin–orbit coupling unless their method names it.", "The starting structure is a calculated one, made by putting other elements into a structure from the Materials Project or the Crystallography Open Database and relaxing it with the learned potential PET-OMat, with 14 atoms in the primitive cell.", "A method without structure_from relaxed the crystal itself. Its time sums all of its runs on this crystal, with any search of magnetic orders. A method with structure_from starts from that ground state, whose runs its time leaves out, and so does one with relaxed_again_from, which then relaxes the crystal by its own method. Runs on elements and free atoms, which many crystals share, are mostly left out too. Machines differ, so like runs' times can differ severalfold. K-points are counted before symmetry."], "caution": "Some of these results are doubtful; see the notes after them.", "calculated": {"the local density approximation": [{"method": "LDA", "program": "our DFT code", "notes": ["Its PAW files were made for PBE, and in tests two programs' LDA formation energies typically differed by 0.01 eV per atom, and by 0.02 in oxides."], "values": {"formation energy": -1.181}, "vCPU_hours": 0.24, "longest_run": "Our DFT code, LDA relaxation (14 atoms, 100 k-points, 4 steps): 32 s on 16 vCPUs (Intel Xeon)"}], "GGAs": [{"method": "BLYP", "program": "our DFT code", "caution": "Some of these results are doubtful; see the notes after them.", "values": {"formation energy": -1.173}, "vCPU_hours": 0.28, "longest_run": "Our DFT code, BLYP relaxation (14 atoms, 18 k-points, 23 steps): 72 s on 4 vCPUs (AMD EPYC)"}, {"method": "PBE", "program": "VASP 6.6.1", "values": {"formation energy": -1.15}}, {"method": "PBE", "program": "our DFT code", "values": {"formation energy": -1.156}, "vCPU_hours": 0.11, "longest_run": "Our DFT code, PBE relaxation (14 atoms, 18 k-points, 8 steps): 21 s on 4 vCPUs (AMD EPYC)"}, {"method": "PBEsol", "program": "our DFT code", "values": {"formation energy": -1.143}, "vCPU_hours": 0.28, "longest_run": "Our DFT code, PBEsol relaxation (14 atoms, 100 k-points, 2 steps): 24 s on 16 vCPUs (Intel Xeon)"}, {"method": "PBEsol", "program": "VASP 6.6.1", "values": {"formation energy": -1.137}}, {"method": "revPBE", "program": "our DFT code", "caution": "Some of these results are doubtful; see the notes after them.", "values": {"formation energy": -1.133}, "vCPU_hours": 0.21, "longest_run": "Our DFT code, revPBE relaxation (14 atoms, 18 k-points, 12 steps): 34 s on 4 vCPUs (AMD EPYC)"}, {"method": "RPBE", "program": "our DFT code", "caution": "Some of these results are doubtful; see the notes after them.", "values": {"formation energy": -1.142}, "vCPU_hours": 0.14, "longest_run": "Our DFT code, RPBE relaxation (14 atoms, 18 k-points, 14 steps): 38 s on 4 vCPUs (AMD EPYC)"}], "GGAs with dispersion forces": [{"method": "BEEF-vdW", "program": "VASP 6.6.1", "values": {"formation energy": -1.229}}, {"method": "optB86b-vdW", "program": "VASP 6.6.1", "values": {"formation energy": -1.218}}, {"method": "optB88-vdW", "program": "VASP 6.6.1", "values": {"formation energy": -1.244}}, {"method": "PBE+D3", "program": "our DFT code", "values": {"formation energy": -1.189}, "vCPU_hours": 0.19, "longest_run": "Our DFT code, PBE+D3 relaxation (14 atoms, 18 k-points, 7 steps): 18 s on 4 vCPUs (AMD EPYC)"}, {"method": "rev-vdW-DF2", "program": "VASP 6.6.1", "values": {"formation energy": -1.196}}, {"method": "revPBE+D3", "program": "our DFT code", "values": {"formation energy": -1.189}, "vCPU_hours": 0.14, "longest_run": "Our DFT code, revPBE+D3 single point with band energies (14 atoms, 18 k-points, bands at 35 k-points): 21 s on 4 vCPUs (AMD EPYC)"}, {"method": "rVV10", "program": "VASP 6.6.1", "values": {"formation energy": -1.201}}, {"method": "vdW-DF-cx", "program": "VASP 6.6.1", "values": {"formation energy": -1.197}}, {"method": "vdW-DF2", "program": "VASP 6.6.1", "values": {"formation energy": -1.252}}, {"method": "vdW-DF3-opt2", "program": "VASP 6.6.1", "values": {"formation energy": -1.199}}], "meta-GGAs": [{"method": "LAK", "program": "VASP 6.6.1", "values": {"formation energy": -1.297}}, {"method": "MS2", "program": "VASP 6.6.1", "values": {"formation energy": -1.191}}, {"method": "revTPSS", "program": "VASP 6.6.1", "notes": ["In our tests this functional took one or more elements, which it isn't run on, to energies that seem too low by over 0.1 eV per atom. A compound could do the same."], "values": {"formation energy": -1.184}}, {"method": "r²SCAN", "program": "our DFT code", "values": {"formation energy": -1.308, "cohesive energy": 2.6}, "vCPU_hours": 0.33, "longest_run": "Our DFT code, r²SCAN relaxation (14 atoms, 18 k-points, 7 steps): 41 s on 4 vCPUs (Intel Xeon)"}, {"method": "r²SCAN", "program": "VASP 6.6.1", "values": {"formation energy": -1.304, "cohesive energy": 2.58}}, {"method": "r²SCAN", "program": "ABINIT 10.8.3", "values": {"formation energy": -1.309}}, {"method": "r²SCAN+D3", "program": "our DFT code", "values": {"formation energy": -1.324}, "vCPU_hours": 0.19, "longest_run": "Our DFT code, r²SCAN+D3 single point (14 atoms, 18 k-points, spin-polarised): 23 s on 4 vCPUs (AMD EPYC)"}, {"method": "r²SCAN+D4", "program": "our DFT code", "values": {"formation energy": -1.314}, "vCPU_hours": 0.19, "longest_run": "Our DFT code, r²SCAN+D4 single point (14 atoms, 18 k-points, spin-polarised): 23 s on 4 vCPUs (AMD EPYC)"}, {"method": "r²SCAN+rVV10", "program": "our DFT code", "values": {"formation energy": -1.324, "cohesive energy": 2.76}, "vCPU_hours": 0.4, "longest_run": "Our DFT code, r²SCAN+rVV10 relaxation (14 atoms, 18 k-points, 7 steps): 36 s on 16 vCPUs (Intel Xeon)"}, {"method": "r²SCAN-L", "program": "VASP 6.6.1", "notes": ["In our tests this functional took one or more elements, which it isn't run on, to energies that seem too low by over 0.1 eV per atom. A compound could do the same."], "values": {"formation energy": -1.27}}, {"method": "SCAN", "program": "VASP 6.6.1", "values": {"formation energy": -1.242}}, {"method": "r²SCAN+rVV10, corrected for spin–orbit coupling", "program": "our DFT code", "structure_from": "r²SCAN+rVV10", "spin_orbit_shift_from": {"formation energy": "r²SCAN+rVV10+SOC in our DFT code"}, "values": {"formation energy": -1.275}, "vCPU_hours": 0.32, "longest_run": "Our DFT code, r²SCAN+rVV10+SOC single point with band energies (14 atoms, 18 k-points, with a search for the band edges over many further k-points): 53 s on 16 vCPUs (AMD EPYC)"}, {"method": "r²SCAN, corrected for spin–orbit coupling", "program": "our DFT code", "structure_from": "r²SCAN", "spin_orbit_shift_from": {"formation energy": "r²SCAN+SOC in our DFT code"}, "values": {"formation energy": -1.259}, "vCPU_hours": 0.45, "longest_run": "Our DFT code, r²SCAN+SOC single point with band energies (14 atoms, 18 k-points, bands at 9 k-points): 56 s on 16 vCPUs (AMD EPYC)"}], "hybrid functionals": [{"method": "B3LYP", "program": "our DFT code", "caution": "Some of these results are doubtful; see the notes after them.", "values": {"formation energy": -1.249}, "vCPU_hours": 2.0, "longest_run": "Our DFT code, B3LYP relaxation (14 atoms, 18 k-points, 9 steps): 5.3 min on 16 vCPUs (Intel Xeon)"}, {"method": "HSE06", "program": "our DFT code", "values": {"formation energy": -1.224}, "vCPU_hours": 1.5, "longest_run": "Our DFT code, HSE06 relaxation (14 atoms, 18 k-points, 7 steps): 2.9 min on 16 vCPUs (Intel Xeon)"}, {"method": "HSE06", "program": "VASP 6.6.1", "values": {"formation energy": -1.224}}, {"method": "HSE06+D3", "program": "our DFT code", "values": {"formation energy": -1.272}, "vCPU_hours": 0.82, "longest_run": "Our DFT code, HSE06+D3 relaxation (14 atoms, 18 k-points, 7 steps): 59 s on 16 vCPUs (AMD EPYC)"}, {"method": "HSEsol", "program": "our DFT code", "values": {"formation energy": -1.223}, "vCPU_hours": 6.1, "longest_run": "Our DFT code, HSEsol relaxation (14 atoms, 18 k-points, 9 steps): 20 min on 16 vCPUs (Intel Xeon)"}, {"method": "PBE0", "program": "our DFT code", "values": {"formation energy": -1.237}, "vCPU_hours": 1.6, "longest_run": "Our DFT code, PBE0 relaxation (14 atoms, 18 k-points, 7 steps): 4.4 min on 16 vCPUs (Intel Xeon)"}, {"method": "r²SCAN0", "program": "our DFT code", "values": {"formation energy": -1.329}, "vCPU_hours": 1.6, "longest_run": "Our DFT code, r²SCAN0 relaxation (14 atoms, 18 k-points, 5 steps): 2.9 min on 16 vCPUs (Intel Xeon)"}, {"method": "r²SCANh", "program": "our DFT code", "values": {"formation energy": -1.319}, "vCPU_hours": 1.1, "longest_run": "Our DFT code, r²SCANh relaxation (14 atoms, 18 k-points, 5 steps): 88 s on 16 vCPUs (Intel Xeon)"}, {"method": "HSE06, corrected for spin–orbit coupling", "program": "our DFT code", "structure_from": "HSE06", "spin_orbit_shift_from": {"formation energy": "r²SCAN+SOC in our DFT code"}, "values": {"formation energy": -1.174}, "vCPU_hours": 3.0, "longest_run": "Our DFT code, HSE06+SOC single point with band energies (14 atoms, 9 k-points, bands at 3 k-points): 5.3 min on 32 vCPUs (Intel Xeon)"}]}, "without_a_value": [{"methods": ["AM05 in VASP"], "why": "It ran, and gave no value of this that we count. Its report says: Elemental Cl couldn't be calculated in AM05, so there is no formation energy."}, {"methods": ["OFR2 in VASP"], "why": "Our set-up doesn't run it."}], "notes_on_the_results": {"notes_on_several_methods": [{"methods": ["BLYP", "revPBE", "RPBE", "B3LYP"], "note": "Its relaxation moved far from the starting structure, so its bonding may differ from the real crystal's."}]}}